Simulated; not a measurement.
{"formula": "SiO2", "space_group": "P4_32_12", "property": "core-level binding energy in X-ray photoemission", "of": {"line": "O 1s"}, "method": {"name": "HSE06 without the valence electrons' spin–orbit coupling, with a core electron taken out of one atom in a supercell of 72 atoms, and the valence electrons relaxed (ΔSCF)", "program": "dft", "known_error": "In our tests without moments, this calculation in HSE06 missed 25 measured lines of B to Ti by 0.45 eV on average, mostly on the low side."}, "notes": ["The hole leaves the supercell charged. The DFT code adds 0.92 eV for its periodic images, with the electrons' permittivity of 2.3 that it gives in r²SCAN.", "Counted from the valence band's top, an energy tells as much of that top as of the atom's charge, and a spectrum that is counted from the Fermi level would lie higher.", "The sites of O are numbered as the structure lists them, and a value without a site is the mean over its atoms.", "The energies are the calculation's own, with no measured line to set their scale. In the supercell, the DFT code's search for a lower state of the electrons was off. Satellites, vibrations and surfaces are left out.", "The remaining notes are on the crystal's structure and ground state.", "A real form can lie above another if it is made at high pressure or temperature. DFT can also misrank two forms, as r²SCAN puts rutile above anatase, and hcp Co above bcc.", "The gap in r²SCAN is typically 20 to 30% too narrow, by our tests."], "caution": "The crystal's structure or ground state is in some doubt; see the notes after the results.", "values": {"binding_energy_from_the_valence_band_top_eV": 527.93, "binding_energy_from_the_valence_band_top_by_site_eV": {"O1": 527.94, "O2": 527.9, "O3": 527.96}, "counted_from": "the valence band's top"}, "structure": {"cell": {"a": 7.528, "c": 8.642}, "sites": [["Si", "4a", 0.085, 0.085, 0], ["Si", "8b", 0.1194, 0.675, 0.9991], ["O", "8b", 0.0577, 0.3752, 0.4042], ["O", "8b", 0.1191, 0.8835, 0.4522], ["O", "8b", 0.136, 0.2058, 0.147]], "relaxed_in": "r²SCAN", "starting_structure": "a measured one from the Crystallography Open Database"}, "ground_state": {"method": "r²SCAN", "program": "dft", "energy_above_hull_meV_per_atom": 11, "magnetic_order": "none"}, "notes_on_the_results": {"notes": ["The same calculation in plain r²SCAN gives a mean of 529.48 eV. Part of that difference is the core's own, and alike in all of the element's crystals.", "The remaining notes are on the crystal's structure and ground state.", "The crystal lies 11 meV per atom above another structure of this formula, a measured one (COD 9005017) in space group P3_221."]}, "run_times": {"this_property": ["HSE06 single point (36 atoms, 18 k-points): 33 s on 16 vCPUs (AMD EPYC).", "r²SCAN DFPT permittivity and Born charges with their ground state (36 atoms, 3×3×3 k-mesh, 3×3×3 k-mesh for the density and further k-points of its own for the field's response): 17 s on 16 vCPUs (AMD EPYC).", "pydefect, image-charge correction: 2 s on 4 vCPUs (Intel Xeon).", "HSE06 ΔSCF core-level binding energy from a ground state and a spin-polarised core-hole run, 3 runs (72 atoms, 9 k-points): 16 to 18 min each on 32 vCPUs (AMD EPYC), summing to 52 min.", "r²SCAN single point (36 atoms, 18 k-points): 11 s on 4 vCPUs (AMD EPYC).", "r²SCAN ΔSCF core-level binding energy from a ground state and a spin-polarised core-hole run, 3 runs (72 atoms, 9 k-points): 50 s to 2.3 min each on 16 vCPUs, summing to 4.2 min.", "Together these used 29 vCPU-hours."]}}